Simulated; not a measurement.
{"formula": "KUO3Br", "space_group": "Cmcm", "property": "spin–orbit splittings at the band edges", "method": {"name": "r²SCAN with spin–orbit coupling", "program": "dft", "known_error": "In our tests on 11 semiconductors with no atom heavier than tellurium, r²SCAN's split-off energies were typically 5% under the measured ones (in Carrier and Wei, arXiv:cond-mat/0403409), while its gaps are usually too narrow, and its spin splittings have had only one test against measurement (Sakano et al., arXiv:1205.3005)."}, "notes": ["The bands, and so the gap, were made self-consistent with spin–orbit coupling, with no atom moved.", "The crystal has an inversion, which with time reversal keeps every level twofold, so no band's spins are split.", "Coordinates of k are in the reciprocal axes of the conventional cell.", "The remaining notes are on the crystal's structure and ground state.", "Where empty 5f levels set the gap, that in r²SCAN can be far narrower than a hybrid functional's, and we haven't tested it against measurement.", "With spin–orbit coupling a gap in r²SCAN is usually too narrow, so it needn't be nearer the real one than the gap without."], "caution": "The crystal's structure or ground state is in some doubt; see the notes after the results.", "structure": {"cell": {"a": 6.942, "b": 17.981, "c": 4.147}, "sites": [["K", "4c", 0, 0.134, 0.25], ["U", "4c", 0, 0.4149, 0.25], ["O", "4c", 0, 0.5417, 0.25], ["O", "8g", 0.2383, 0.9102, 0.25], ["Br", "4c", 0, 0.7143, 0.25]], "relaxed_in": "r²SCAN", "starting_structure": "a calculated one, made by putting other elements into a structure from the Materials Project or the Crystallography Open Database and relaxing it with the learned potential PET-OMat"}, "values": {"r²SCAN_gap_without_the_coupling_eV": 2.02, "r²SCAN_gap_with_the_coupling_eV": 1.55, "valence_top_at": "Γ", "conduction_bottom_at": "zone-boundary point k = (0, 1, 0)", "valence_spin_splitting_meV": 0, "valence_spin_splitting_coefficient_α_eV_Å": 0, "conduction_spin_splitting_meV": 0, "conduction_spin_splitting_coefficient_α_eV_Å": 0}, "ground_state": {"method": "r²SCAN", "program": "dft", "energy_above_hull_meV_per_atom": 0, "magnetic_order": "none"}, "notes_on_the_results": {"notes": ["Without the coupling, neither edge is a threefold level that lies clear of the other bands, so no split-off energy is given.", "The remaining notes are on the crystal's structure and ground state.", "The crystal's relaxation moved far from the starting structure.", "The crystal's relaxation began in space group P2_1/m with 12 atoms in the primitive cell, and ended within 0.03 Å of the higher symmetry of space group Cmcm."]}, "run_times": {"this_property": ["r²SCAN+SOC single point with band energies (12 atoms, 36 k-points, with a search for the band edges over many further k-points): 33 s on 16 vCPUs (Intel Xeon)."]}}